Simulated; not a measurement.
{"formula": "AgFeSe2", "space_group": "I-42d", "property": "relaxed structure and ground state", "method": {"name": "PBE+U (U = 3.5 eV on Fe)", "program": "dft", "in_general": "The crystal is relaxed with density functional theory in a plane-wave PAW code, using PBE+U, with spin. That is PBE, a GGA functional, with Dudarev's U of 2.4 eV on V, 2.8 eV on Cr, 3.9 eV on Mn, 3.5 eV on Fe, 3.32 eV on Co, 6.2 eV on Ni, 4.38 eV on Mo and 6.2 eV on W. DFT starts from a learned potential's guess (PET-MAD or PET-OMat) where that lies near the starting structure, and from the starting structure too where the guess goes far. A few collinear magnetic orders are tried wherever a moment survives, and the relaxation keeps the starting symmetry unless such an order, or an order of the orbitals, lowers it. All this is at 0 K, for perfectly ordered crystals, without zero-point energy, spin–orbit coupling or long-range dispersion forces. Each U acts on the metal's d orbitals, made orthogonal to its neighbours' orbitals. The values are those that Wang et al. use (2021, Sci. Rep. 11, 15496), but we refitted V's, Cr's and Fe's to measured enthalpies, since theirs act on other orbitals and are too strong on these. With a U the d electrons can settle in several states. So where a magnetic ion's electrons have a choice of orbitals, or a magnet has little or no gap, the DFT code searches for the lowest state within the cell. Where its orbitals have less symmetry than the crystal, the atoms are free to follow.", "caveats": ["The U was chosen for oxides and halides, and favours moments. In our tests of r²SCAN+U the alloy FeAl, which has no magnetic order, got 2.7 μB on Fe."]}, "notes": ["The U was chosen for oxides and halides, and favours moments. In our tests of r²SCAN+U the alloy FeAl, which has no magnetic order, got 2.7 μB on Fe."], "caution": "Some of these results are doubtful; see the notes after them.", "values": {"volume_Å3_per_atom": 25.29, "density_g_per_cm3": 5.28, "band_gap_eV": 0.0, "magnetic_order": "ferromagnetic", "net_spin_moment_μB_per_formula_unit": 3.12, "largest_atomic_spin_moment_μB": 3.35}, "structure": {"cell": {"a": 6.04, "c": 11.092}, "sites": [["Ag", "4a", 0, 0, 0], ["Fe", "4b", 0, 0, 0.5], ["Se", "8d", 0.2698, 0.25, 0.125]], "relaxed_in": "PBE+U (U = 3.5 eV on Fe)", "starting_structure": "a calculated one from the Alexandria database", "before_relaxation": {"space_group": "I-42d", "cell": {"a": 5.92, "c": 11.084}, "sites": [["Ag", "4a", 0, 0, 0], ["Fe", "4b", 0, 0, 0.5], ["Se", "8d", 0.2869, 0.25, 0.125]]}}, "notes_on_the_results": {"notes": ["Relaxed AgFeSe₂: space group I-42d, 8 atoms in the primitive cell, 25.29 Å³ per atom, 5.28 g/cm³", "Neighbours: Ag has 4 Se at 2.62 Å [AgSe₄ tetrahedron, angles 106 to 116°]. Fe has 4 Se at 2.48 Å [FeSe₄ tetrahedron]. Se has 2 Fe at 2.48 Å and 2 Ag at 2.62 Å.", "Formation energy: not given, since in PBE+U it is measured from an energy of Fe fitted to oxides and halides, which may not hold here. In our tests in r²SCAN+U such fitted energies put FeS₂, MoS₂, VN, WC and NiAl 0.3 to 0.6 eV per atom above their measured enthalpies.", "Energy above competing phases: not given, for the same reason.", "Magnetism: ferromagnetic, with a net moment of 3.12 μB per formula unit (μ₀M = 0.359 T). The moments within atomic spheres, whose radii are about 0.4 of each atom's shortest bond and so grow with it, are Ag −0.11, Fe 3.35, Se −0.13 μB.", "This is the lowest state found from 12 collinear starts. On the structure relaxed from parallel spins, rougher runs with fewer k-points give the states these energies in meV per Fe, by the share of Fe–Fe pairs that are opposed: parallel, 0; 3/4 at 4.10 Å, half at 6.04 Å and 1/4 at 7.30 Å, +28; 1/4 at 4.10 Å, half at 6.04 Å and half at 7.30 Å, +30; half at 4.10 Å, all at 6.04 Å and half at 7.30 Å, +40; all at 4.10 Å, none at 6.04 Å and all at 7.30 Å, +81. One opposed order ends in a cell of another shape, which differs from this one by a strain of up to 8%, and lies 14.1 meV per Fe above this state. That isn't a coupling of the spins, so the list's differences are counted instead. The list leaves out further states, from +46 up.", "Occupations of the d shells' natural orbitals, out of 1 for each spin, with U = 3.5 eV on Fe: Fe, majority 1.00, 0.99, 0.98 × 3 and minority 0.97, 0.20, 0.11 × 2, 0.05.", "These electrons may settle in several states, and this is the lowest that a search found in this cell.", "Band gap (PBE+U): none, so it is a metal. The density of states at the Fermi level, averaged over about 0.1 eV, is 0.68 per eV per atom. Its spin polarisation is 13%, in favour of the majority spin. It isn't a half-metal: the minority spin has a gap of 1.00 eV, but the Fermi level lies 0.06 eV below it."], "on_the_method": {"caveats": ["Formation energy: not given, since in PBE+U it is measured from an energy of Fe fitted to oxides and halides, which may not hold here. In our tests in r²SCAN+U such fitted energies put FeS₂, MoS₂, VN, WC and NiAl 0.3 to 0.6 eV per atom above their measured enthalpies."]}}, "run_times": {"this_calculation": ["The learned potential PET-OMat, first guess at the structure, which DFT may not use (8 atoms): 9 s on 4 vCPUs (AMD EPYC).", "PBE+U single point, 16 runs (spin-polarised): from 5 s (8 atoms, 3×3×3 k-mesh, light settings) to 40 s (8 atoms, 75 k-points, light settings) on 4 vCPUs (AMD EPYC), summing to 4.2 min.", "PBE+U single point, 5 runs (spin-polarised): from 23 s (16 atoms, 108 k-points, light settings) to 1.7 min (16 atoms, 240 k-points) on 16 vCPUs, summing to 4.9 min.", "PBE+U search for the lowest filling of the orbitals, 2 runs (8 atoms, 16 k-points, spin-polarised, light settings): 3 to 44 s each on 4 vCPUs (AMD EPYC).", "PBE+U relaxation (8 atoms, 200 k-points, spin-polarised, 5 steps): 27 s on 4 vCPUs (AMD EPYC).", "PBE+U relaxation, 2 runs (16 atoms, spin-polarised): 52 s (120 k-points, 2 steps) and 3.3 min (108 k-points, 8 steps) on 16 vCPUs (AMD EPYC).", "PBE+U single point (8 atoms, 200 k-points, light settings): 9 s on 4 vCPUs (AMD EPYC).", "PBE+U single point with band energies (8 atoms, 432 k-points, bands at 105 k-points, spin-polarised): 16 s on 16 vCPUs (AMD EPYC).", "PBE+U single point with band energies (8 atoms, 432 k-points, bands at 17 k-points, spin-polarised): 24 s on 4 vCPUs (AMD EPYC).", "Together these used 2.9 vCPU-hours."]}}